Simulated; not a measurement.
{"formula": "NaAsF6", "space_group": "Fm-3m", "property": "relaxed structure and formation energy", "method": {"name": "r²SCAN", "program": "dft", "known_error": "On oxides and halides in our tests, it missed measured formation enthalpies by 0.07 eV per atom and volumes by 1% on average. Its competing phases and elements may have used any of our builds. Put on one zero, their energies agreed within 0.13 meV per atom in nine of ten, but about one magnetic run in fifty ended in another state."}, "notes": ["A learned potential took the relaxation's first steps, and DFT finished it. No distortion of lower symmetry was looked for, except any that an order of spins or orbitals brings, so the crystal may be unstable against one.", "The hull is built from a list of measured and predicted phases of these elements, in the same method. Most of those were relaxed by a learned potential and then loosely by DFT, which in a few left the potential's cell as it was.", "The formation energy is relative to bcc Na, black As (not its usual form) and F₂ molecules.", "A real form can lie above another if it is made at high pressure or temperature. DFT can also misrank two forms, as r²SCAN puts rutile above anatase, and hcp Co above bcc.", "The gap of a halide in r²SCAN is typically 25 to 35% too narrow, by our tests."], "values": {"formation_energy_eV_per_atom": -2.574, "energy_above_hull_meV_per_atom": 10, "cohesive_energy_eV_per_atom": 3.73, "band_gap_eV": 6.55, "gap_is_direct": true, "least_direct_gap_eV": 6.55, "density_g_per_cm3": 2.74, "volume_Å3_per_atom": 16.06, "magnetic_order": "none", "dimensions_of_bonding": 3, "is_polar": false, "nearest_neighbours_Å": {"As–F": 1.74, "Na–F": 2.27}, "neighbours": {"Na": "6 F at 2.27 Å [NaF₆ octahedron]", "As": "6 F at 1.74 Å [AsF₆ octahedron]", "F": "1 As at 1.74 Å and 1 Na at 2.27 Å"}, "lowest_mixture_of_other_formulas": [{"formula": "AsF5", "space_group": "P6_3/mmc", "share_of_atoms": 0.75, "formation_energy_eV_per_atom": -2.216, "structure_is_from": "the Materials Project"}, {"formula": "NaF", "space_group": "Fm-3m", "share_of_atoms": 0.25, "formation_energy_eV_per_atom": -2.951, "structure_is_from": "the Materials Project"}], "energy_above_that_mixture_meV_per_atom": -174}, "structure": {"cell": {"a": 8.009}, "sites": [["Na", "4a", 0, 0, 0], ["As", "4b", 0.5, 0.5, 0.5], ["F", "24e", 0.2833, 0, 0]], "relaxed_in": "r²SCAN", "before_relaxation": {"source": "a calculated one from the Materials Project", "space_group": "Fm-3m", "cell": {"a": 7.966}, "sites": [["Na", "4a", 0, 0, 0], ["As", "4b", 0.5, 0.5, 0.5], ["F", "24e", 0.2816, 0, 0]]}}, "notes_on_the_results": {"notes": ["Through its 6 F, Na shares corners with 6 As. Through its 6 F, As shares corners with 6 Na.", "The crystal lies 10 meV per atom above another structure of this formula, one from the Materials Project in space group R-3. That structure has a formation energy of −2.584 eV per atom and 13.6 Å³ per atom, and is listed with 8 atoms in its primitive cell. On its own mesh of k-points, that structure's gap is 6.7 eV in r²SCAN. The Materials Project or the COD lists a sample in that space group.", "The relaxed crystal is itself among the listed phases, one from the Materials Project, and the Materials Project or the COD lists a sample in its space group.", "No moments survive from a start with parallel spins.", "The band gap is direct, at Γ."]}, "run_times": {"relaxation_and_ground_state": ["r²SCAN single point, 2 runs (8 atoms): 6 s (4×4×4 k-mesh, spin-polarised) and 6 s (7×7×7 k-mesh) on 4 vCPUs (AMD EPYC).", "r²SCAN relaxation (8 atoms, 4×4×4 k-mesh, 6 steps): 6 s on 4 vCPUs (AMD EPYC).", "r²SCAN single point with band energies, 2 runs (8 atoms, 4×4×4 k-mesh): 4 s (bands at 32 k-points) and 4 s (bands at 2 k-points) on 4 vCPUs (AMD EPYC).", "Together these used 1.7 vCPU-minutes."]}}